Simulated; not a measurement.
{"formula": "Ta3RuRh2", "space_group": "Imma", "property": "electric field gradients and quadrupole couplings", "method": {"name": "r²SCAN", "program": "dft", "known_error": "In our tests on 74 crystals, 83 quadrupole couplings of various elements lay typically 10% from the measured ones, and within 25% four times in five, though small ones can be far off."}, "notes": ["The gradients are for atoms at rest. Vzz is the tensor's principal value of largest size. A coupling is the size of eQVzz/h, for the isotope's tabulated quadrupole moment Q (Stone, IAEA, INDC(NDS)-0833, 2021). A site's number counts its element's sites in the structure's order.", "Spin–orbit coupling is left out, which can move the gradients at and beside Ta. In our tests it moved some heavy elements' by next to nothing, and Bi's in Bi₂Se₃ by over half."], "caution": "Some of these results are doubtful; see the notes after them.", "structure": {"cell": {"a": 4.128, "b": 7.391, "c": 12.34}, "sites": [["Ta", "4a", 0, 0, 0], ["Ta", "8h", 0, 0.0086, 0.3322], ["Ru", "4e", 0, 0.25, 0.1615], ["Rh", "4e", 0, 0.25, 0.5076], ["Rh", "4e", 0, 0.25, 0.8309]], "relaxed_in": "r²SCAN", "starting_structure": "a calculated one from the Alexandria database"}, "values": {"sites": {"Ta1": {"Vzz_1e21_V_per_m2": -4.19, "asymmetry": 0.47, "isotope": "181Ta", "quadrupole_coupling_size_MHz": 321, "highest_NQR_line_MHz": 67.3}, "Ta2": {"Vzz_1e21_V_per_m2": 3.21, "asymmetry": 0.1, "isotope": "181Ta", "quadrupole_coupling_size_MHz": 246, "highest_NQR_line_MHz": 52.6}, "Ru": {"Vzz_1e21_V_per_m2": 0.33, "asymmetry": 0.97, "Vzz_axis": "along b", "isotope": "101Ru", "quadrupole_coupling_size_MHz": 3.62, "highest_NQR_line_MHz": 0.963}, "Rh1": {"Vzz_1e21_V_per_m2": 2.58, "asymmetry": 0.18}, "Rh2": {"Vzz_1e21_V_per_m2": 2.41, "asymmetry": 0.11}}}, "ground_state": {"method": "r²SCAN", "program": "dft", "energy_above_hull_meV_per_atom": 65, "magnetic_order": "none"}, "notes_on_the_results": {"notes": ["At Ru, a coarser mesh of k-points changes the gradient by 15%.", "By Löwdin's projections, Ru's d orbitals hold 7.33 electrons, and dxy + dx²−y² − (dxz + dyz)/2 − dz² is +0.01, with z along the axis of Vzz. These counts move charge from anions to cations, so they compare only between sites with like neighbours, and to about 0.03 electron. A positive imbalance makes Vzz more positive, but uneven p orbitals, which aren't counted, often outweigh it.", "At Ta1, Ta2, Rh1 and Rh2, a coarser mesh of k-points may change the gradient by up to a quarter, or by 0.04 × 10²¹ V/m² where it is small.", "Where the asymmetry is near 1, Vzz's sign and axis say little."]}, "run_times": {"this_property": ["r²SCAN single point with electric field gradients, 2 runs (12 atoms): 11 s (480 k-points) and 15 s (1,080 k-points) on 16 vCPUs (AMD EPYC).", "r²SCAN single point (12 atoms, 480 k-points): 15 s on 16 vCPUs (AMD EPYC).", "Together these used 11 vCPU-minutes."]}}